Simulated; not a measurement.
{"film": "amorphous In–Zn oxide (In:Zn = 2:1)", "defect": "an oxygen vacancy", "method": "Plane-wave PAW DFT in VASP 6.6.1, with the potentials In_d, Ga_d_GW, Zn, O and H, at 450 eV, in a periodic amorphous cell of about 72 metal atoms, made self-consistent at the one k-point (¼, ¼, ¼). Each run begins with a rough one in PBEsol, which in a charged cell gives a BRMIX warning, as it starts from neutral atoms. Every run is a single point at a structure that r²SCAN relaxed in our DFT code, in a cell that a learned potential had quenched. A defect's structure is a minimum from a search about one site. It needn't be the lowest there, nor its charge the stable one. The cell has one defect for about 100 O, and a uniform background cancels any charge. Its O are matched to the perfect film's by the least movement, which also names any vacant site, and a distance from the defect is from the nearest of that site and its H. r²SCAN and LAK are meta-GGAs, and HSE06 is a screened hybrid. A shift is a core electron's binding energy, as XPS sees it, less its element's mean in the perfect cell. An initial-state shift has no hole, and is that of the depth of r²SCAN's 1s level, for the metals too. A shift with the hole comes from the cost in total energy of taking an electron from one atom's O 1s, In 3d, Ga 2p or Zn 2p shell and out of the cell, while the valence electrons relax, without spin, and the atoms and the other core electrons are held. That cost less the 1s level's depth is set against its mean over eight O, or two atoms of that metal, drawn at random from the perfect cell, and the difference is added to the initial-state shift. A defect's cell is aligned with the perfect one on the levels of the half of the atoms that lie furthest from the defect. The atoms described are any hydroxyl's O, the nearest metal to any H on metal and, where electrons are trapped, the nearby metal or pair of metals whose spheres gain most s electrons in r²SCAN. Beside an H, those must also match the metals that hold the electrons in our DFT code. If that leaves no O or no metal, the most changed one is added, which is that within 4 Å whose 1s level the defect moves most, up or down. In, Ga and Zn count as bonded to O within 2.65, 2.35 and 2.5 Å, and to H within 2.45, 2.2 and 2.25, and H to O within 1.3.", "film's_making": "The film is modelled by 8 cubic, periodic and stoichiometric cells of 168 atoms, with no surface and no hydrogen of their own. A learned potential cooled each from a melt, at 30 K/ps from 1,900 to 700 K, at no pressure. Most compositions were cooled more slowly, but those like this one then tend to crystallise. r²SCAN relaxed the cells to zero pressure, though a cube keeps a shear stress of about 1 GPa, and aged them: it put a vacancy (neutral, and +2) or a proton at each O, or a hydride beside each metal atom, relaxed, undid that and relaxed again, and kept any form that was over 0.04 eV lower with no O–O or metal–metal bond. A wider search can still find lower ones. A sputtered or ALD film isn't made so, and its structure may differ.", "known_errors": "An initial-state shift can have the wrong sign beside a defect: in our first 450 or so defects, r²SCAN's hole added 0.4 to 1.0 eV at a hydroxyl, and took 0.3 to 1.0 eV from a metal with trapped electrons, 0.2 ± 0.1 from a hydride's metal and 0.1 ± 0.2 from an O beside a vacancy. Beside a charged defect that was alone, with no free carriers, the shifts would be roughly 0.2 eV higher for each positive charge and lower for each negative one, which can be 100% of them, and that isn't added. The few drawn atoms leave the zero of the shifts with a hole unsure by about 0.04 eV, or 8% of a shift of 0.5 eV. In five defects' cells, a cutoff of 600 eV or four k-points moved r²SCAN's shifts by at most 0.01 eV, or 2% of their mean size. Between gases, such shifts were within about 5% of those of PySCF with all electrons, though each metal had only two or three gases. No larger cell was tried, and no second code has repeated a film.", "lab_check": "Against hydroxyls' measured O 1s shifts in eight crystalline hydroxides and oxyhydroxides, r²SCAN's were 14% (0.16 eV) off on average, mostly too small, which passes our bar of 25%. LAK's and HSE06's were 12% off. In amorphous InGaZnO₄, ZnGa₂O₄ and ZnAl₂O₄, seven separations of O 1s from a metal's line, less the same in that metal's own oxide, were 92% (0.23 eV) off in r²SCAN, which misses that bar, though the sources themselves scatter by 0.1 to 0.3 eV. The shifts of metal–metal bonds in GaSe and InSe had the right sign and were 33% too small, but are too few for a test. No shift at a vacancy or a hydride was checked.", "series": "XPS shifts: oxygen vacancies in amorphous In–Zn oxide (In:Zn = 2:1)", "cell": {"name": "cell 3, site 109", "atoms_with_no_defect": "In48 Zn24 O96", "side_Å": 13.03, "film's_density_g/cm³": 6.48}, "charge": "+2", "metals_about_the_vacant_site_in_the_perfect_film": "In3", "atoms_within_4_Å_of_the_defect_or_described_below,_by_their_numbers_in_this_cell,_xyz_in_Å": "the vacant site: 0.00 0.00 0.00; In 43: -1.84 -1.35 -0.45; O 162: -1.60 -0.66 1.81; In 38: 2.12 -0.37 1.61; O 131: 0.89 1.23 2.29; O 159: 1.20 2.44 -0.55; In 24: -1.14 1.44 2.10; Zn 65: -0.67 2.53 -1.17; O 145: -0.57 -2.81 0.14; Zn 70: -0.05 0.41 -3.01; O 84: 1.81 0.07 -2.44; O 161: 2.66 -1.60 0.03; O 152: -3.05 0.34 -0.51; O 163: -1.51 -0.87 -2.59; O 102: -1.60 2.77 0.54; O 79: 1.09 -2.16 2.34; In 2: 2.99 1.61 -1.22; O 147: -1.32 1.94 -2.85; In 6: -1.01 -2.63 2.41; O 140: 3.35 1.27 0.98; In 45: 1.52 -3.40 0.40; In 25: 2.00 2.93 1.46", "about_this_form": ["The film doesn't go back once this defect is undone, so its changes include a lasting rearrangement."], "atoms": [{"line": "O 1s of atom 162", "is": "the most changed O within 4 Å", "neighbours_(and_how_many_O_each_metal_has)": "In at 2.15 Å (6 O), In at 2.17 Å (5 O), In at 2.28 Å (6 O), In at 2.37 Å (5 O)", "from_the_defect_Å": 2.5, "in_the_perfect_film": "In at 2.05 Å (6 O), In at 2.09 Å (5 O), In at 2.13 Å (6 O), In at 2.45 Å (6 O)", "moved_from_there_Å": 0.33, "initial-state_shift_in_r²SCAN_eV": 0.05, "of_which_the_change_from_the_perfect_film_eV": 0.44, "shift_with_the_hole_eV": {"r²SCAN": -0.08, "LAK": -0.05, "HSE06": -0.07}}, {"line": "In 3d of atom 43", "is": "the most changed metal within 4 Å", "neighbours": "O at 2.03, 2.07, 2.15, 2.22 and 2.37 Å; nearest metal In at 3.24 Å", "from_the_defect_Å": 2.33, "in_the_perfect_film": "O at 2.07, 2.16, 2.18, 2.20, 2.27 and 2.45 Å; nearest metal In at 3.12 Å", "moved_from_there_Å": 0.24, "initial-state_shift_in_r²SCAN_eV": 0.3, "of_which_the_change_from_the_perfect_film_eV": 0.6, "shift_with_the_hole_eV": {"r²SCAN": 0.21, "LAK": 0.23, "HSE06": 0.26}}], "other_atoms_within_4_Å": {"columns": "the atom (and its neighbours), its distance from the defect in Å, its initial-state shift in r²SCAN, and the change in that from the perfect film, in eV", "rows": ["In 38 (5 O, was 6 O) 2.69 0.15 0.31", "O 131 (In4) 2.74 0.36 0.38", "O 159 (In3Zn) 2.77 0.10 0.33", "In 24 (5 O) 2.79 0.22 0.46", "Zn 65 (4 O) 2.86 0.09 0.56", "O 145 (In4) 2.87 -0.10 0.43", "Zn 70 (4 O) 3.04 0.28 0.27", "O 84 (In2Zn2) 3.04 0.29 0.17", "O 161 (In2Zn, was In3Zn) 3.10 0.22 0.31", "O 152 (In4) 3.11 -0.15 0.22", "O 163 (In2Zn2) 3.12 0.37 0.26", "O 102 (In2Zn2) 3.24 0.35 0.21", "O 79 (In4) 3.36 0.44 0.13", "In 2 (6 O) 3.61 -0.09 0.18", "O 147 (InZn2) 3.69 0.03 0.28", "In 6 (6 O) 3.71 -0.11 0.23", "O 140 (In4) 3.72 0.31 0.20", "In 45 (6 O) 3.75 -0.20 0.14", "In 25 (5 O) 3.84 0.24 0.27"]}, "initial-state_shifts_in_r²SCAN_of_the_cell's_95_O": {"mean_change_from_the_perfect_film_of_the_12_within_4_Å_eV": 0.28, "greatest_eV": {"here": 0.77, "at_the_same_sites_in_the_perfect_film": 0.76}, "number_over_+0.8_eV": {"here": 0, "at_the_same_sites_in_the_perfect_film": 0}}, "rough_addition_to_the_shifts_beside_the_defect_if_it_were_alone,_with_no_background_or_free_carriers,_as_a_point_charge_in_the_film's_calculated_static_permittivity_eV": 0.36, "mean_seconds_for_one_hole_on_16_vCPUs,_with_the_last_two_starting_from_r²SCAN's_orbitals": {"the start in PBEsol": 272, "r²SCAN": 520, "LAK": 554, "HSE06": 2750}, "run_times": ["r²SCAN ground state, with core levels and field gradients, in VASP, 2 runs (167 to 168 atoms): 779 to 784 s each on 16 vCPUs (Intel Xeon).", "single points with a core hole in r²SCAN, then LAK, then HSE06, in VASP, 2 runs (167 atoms): 3,812 to 4,384 s each on 16 vCPUs (AMD EPYC).", "LAK ground state, with core levels and field gradients, in VASP (167 atoms): 1,156 s on 16 vCPUs (Intel Xeon).", "HSE06 ground state, with core levels and field gradients, in VASP (167 atoms): 3,533 s on 16 vCPUs (Intel Xeon)."]}